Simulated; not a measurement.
{"formula": "OsO2", "space_group": "P4_2/mnm", "property": "relaxed structure and ground state", "method": {"name": "PBE", "program": "dft", "in_general": "The crystal is relaxed with density functional theory in a plane-wave PAW code, using PBE, a GGA functional, with spin. DFT starts from a learned potential's guess (PET-MAD or PET-OMat) where that lies near the starting structure, and from the starting structure too where the guess goes far. A few collinear magnetic orders are tried wherever a moment survives, and the relaxation keeps the starting symmetry unless such an order lowers it. All this is at 0 K, for perfectly ordered crystals, without zero-point energy, spin–orbit coupling, a Hubbard U or long-range dispersion forces."}, "values": {"volume_Å3_per_atom": 10.86, "density_g_per_cm3": 11.33, "formation_energy_eV_per_atom": -0.892, "band_gap_eV": 0.0, "magnetic_order": "none"}, "structure": {"cell": {"a": 4.508, "c": 3.207}, "sites": [["Os", "2a", 0, 0, 0], ["O", "4f", 0.3082, 0.3082, 0]], "relaxed_in": "PBE", "starting_structure": "a measured one from the Crystallography Open Database", "before_relaxation": {"space_group": "P4_2/mnm", "cell": {"a": 4.5, "c": 3.184}, "sites": [["Os", "2a", 0, 0, 0], ["O", "4f", 0.3081, 0.3081, 0]]}}, "measured": ["Measured at an unlisted temperature: a = 4.500 Å and c = 3.184 Å (Baur and Khan, Acta Crystallographica B, 1971; COD 9007542). The relaxed volume is 1.1% larger. In the measured cell, the relaxed fractional coordinates put every atom within 0.01 Å of its measured place."], "notes_on_the_results": {"notes": ["Relaxed OsO₂: space group P4_2/mnm, 6 atoms in the primitive cell, 10.86 Å³ per atom, 11.33 g/cm³", "Neighbours: Os has 6 O (2 at 1.96 and 4 at 2.02 Å) [OsO₆ octahedron, angles 75 to 105°]. O has 3 Os (1 at 1.96 and 2 at 2.02 Å). The shortest Os–Os distance is 3.21 Å.", "Formation energy: −0.892 eV per atom, from hcp Os (space group P6_3/mmc) and O₂ molecules.", "Magnetism: no moments. No lower state came from starting with parallel or opposed spins.", "Band gap (PBE): none, so it is a metal. The density of states at the Fermi level, averaged over about 0.1 eV, is 0.47 per eV per atom."]}, "run_times": {"this_calculation": ["PBE single point, 13 runs: from 3 s (6 atoms, 300 k-points, light settings) to 8 s (12 atoms, 160 k-points, spin-polarised, light settings) on 4 vCPUs (AMD EPYC), summing to 57 s.", "PBE relaxation (6 atoms, 588 k-points, 6 steps): 7 s on 4 vCPUs (AMD EPYC).", "PBE single point with band energies (6 atoms, 648 k-points, bands at 312 k-points): 5 s on 4 vCPUs (AMD EPYC).", "Together these used 4.6 vCPU-minutes."]}}